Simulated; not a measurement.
{"formula": "MgPd2Au8", "space_group": "Immm", "property": "orbital make-up of the electronic states", "method": {"name": "r²SCAN, with Löwdin's projections of the states", "program": "our DFT code", "known_error": "In our tests on 61 crystals, our DFT code and VASP agreed within 0.05 eV on a centre and 1 point on a share nine times in ten, but another choice of orbitals often changes a share by 10 to 60% of itself, and typically moves a centre by 0.1 eV, or by 0.3 for an early metal's d and 0.7 for a metal's p."}, "notes": ["Our DFT code projects the states on free atoms' orbitals, made orthogonal by Löwdin's method, and our own script averages over energy, so counts and shares are approximate.", "A shell's centre is the mean energy of the middle 80% of its filled states, over all its element's atoms, and its marks are the means around their 10% and 90% points. Its count includes its share of the bonds, so a formally empty shell has one too.", "Energies are from the Fermi level, and states are counted down to −12 eV. A shell may have gaps between its marks, so its centre is a mean and needn't be a level. Weight in a distant band can pull a mark far out, and the centre too.", "Densities of states are of both spins, and are converged to about 5%, except beside narrow peaks and in dips. Those at the Fermi level are averaged over about 0.1 eV, so beside a steep edge they take in its tail.", "These states are calculated without spin–orbit coupling, which would split Au 5d."], "caution": "Some of these results are doubtful; see the notes after them.", "values": {"filled_shells": {"Pd 4d": {"electrons_per_atom": 9.5, "centre_eV": -2.32, "lower_mark_eV": -5.2, "upper_mark_eV": -1.0}, "Au 5d": {"electrons_per_atom": 9.8, "centre_eV": -4.26, "lower_mark_eV": -6.0, "upper_mark_eV": -2.2}}, "states_at_the_fermi_level_per_eV_per_atom": 0.33, "mean_states_per_eV_per_atom_in_ranges_from_the_fermi_level": {"−1.5 to 0 eV": 0.73, "−0.3 to 0 eV": 0.37, "0 to 0.3 eV": 0.3, "0 to 1.5 eV": 0.29}, "shares_at_the_fermi_level_percent": {"Au 5d": 21, "Pd 4d": 19, "the rest": 59}, "states_at_the_fermi_level_per_eV_per_atom_of_its_element": {"Pd 4d": 0.35, "Au 5d": 0.095}}, "structure": {"cell": {"a": 4.193, "b": 7.371, "c": 12.539}, "sites": [["Mg", "2a", 0, 0, 0], ["Pd", "4i", 0, 0, 0.3188], ["Au", "4h", 0, 0.21, 0.5], ["Au", "4j", 0.5, 0, 0.1553], ["Au", "8l", 0, 0.264, 0.1576]], "relaxed_in": "r²SCAN", "starting_structure": "a calculated one from the Alexandria database"}, "ground_state": {"method": "r²SCAN", "program": "our DFT code", "energy_above_hull_meV_per_atom": 74, "magnetic_order": "none"}, "notes_on_the_results": {"notes": ["Within 1.5 eV of the Fermi level the density of states, per eV and atom and averaged over about 0.1 eV, is highest (1.92) at the lower end of that range. Within 1.5 eV of the Fermi level it is lowest (0.26) at the upper end of that range.", "The rest of the states lies in shells that aren't named, such as most elements' outer s, or in no orbital, as between the atoms. At the Fermi level it is so large that the named shells are a poor description. Most metals' empty p shells aren't projected on, so their neighbours' counts and shares take in part of that weight."]}, "run_times": {"this_property": ["Our DFT code, r²SCAN single point with density of states (11 atoms, 9×9×9 k-mesh, 17×17×17 k-mesh for the density of states): 46 s on 16 vCPUs (AMD EPYC)."]}}